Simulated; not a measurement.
{"formula": "Mg3PN", "space_group": "R-3c", "property": "effective masses", "method": {"name": "r²SCAN without spin–orbit coupling or phonons, as the bare bands' conductivity masses, averaged over each edge's carriers at 300 K", "program": "The DFT code and BoltzTraP2 26.3.1", "known_error": "In our tests against HSE06 with spin–orbit coupling, r²SCAN's mean masses were 8% off for the electrons of 12 semiconductors and 13% off for the holes of nine, which were mostly too light."}, "notes": ["A carrier's mass is the harmonic mean over directions.", "The distance to the next band is the least at one k-point, among the states within 0.1 eV of the edge.", "The remaining notes are on the crystal's structure and ground state.", "The gap in r²SCAN is typically 20 to 30% too narrow, by our tests."], "structure": {"cell": {"a": 5.902, "c": 14.311}, "sites": [["Mg", "18e", 0.4481, 0, 0.25], ["P", "6a", 0, 0, 0.25], ["N", "6b", 0, 0, 0]], "relaxed_in": "r²SCAN", "starting_structure": "a calculated one from the Alexandria database"}, "values": {"electron_mass_mₑ": 0.36, "electron_density_of_states_mass_mₑ": 0.72, "effective_density_of_conduction_states_at_300_K_per_cm3": 1.5e+19, "conduction_bottom_at": "Γ", "distance_to_the_next_conduction_band_eV": 0.0, "hole_mass_mₑ": 0.48, "hole_masses_by_direction_mₑ": {"in the ab plane": 0.9, "along c": 0.25}, "hole_density_of_states_mass_mₑ": 0.52, "effective_density_of_valence_states_at_300_K_per_cm3": 9.4e+18, "valence_top_at": "Γ", "distance_to_the_next_valence_band_eV": 0.12}, "ground_state": {"method": "r²SCAN", "program": "dft", "energy_above_hull_meV_per_atom": 0, "magnetic_order": "none"}, "notes_on_the_results": {"notes": ["Two bands meet at the conduction bottom."]}, "run_times": {"this_property": ["r²SCAN single point with band energies, 2 runs (10 atoms, 4×4×4 k-mesh): 8 s (bands at 44 k-points) and 16 s (bands at 159 k-points) on 4 vCPUs (AMD EPYC).", "r²SCAN single point with band energies, 4 runs (10 atoms, 4×4×4 k-mesh): from 5 s to 8 s (both of those: bands at 320 k-points) on 16 vCPUs (AMD EPYC), summing to 27 s.", "BoltzTraP2, band interpolation and Boltzmann transport (10 atoms, 5 bands, 675 irreducible k-points): 28 s on 4 vCPUs (AMD EPYC).", "Together these used 11 vCPU-minutes."]}}